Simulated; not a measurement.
{"formula": "La4MgCo", "space_group": "F-43m", "property": "surface energy and work function", "of": {"face": "(1 1 0)", "termination": "2 La (out of 5 La), with Co at 0.89 Å, 3 La (out of 5 La) at 1.22 Å and Mg at 1.54 Å beneath it as cut"}, "method": {"name": "r²SCAN on a slab", "program": "dft", "known_error": "In our r²SCAN tests, work functions were 0.2 eV too low on average and up to 0.7 (37 faces of 16 crystals), and five elements' mean surface energies within 21% of measurement; compounds' are untested."}, "notes": ["The slab has no spin, so any moment that Co would take up at the face is left out.", "The surface stress is rough: in our test on one face of a metal, it went from 0.8 to 1.9 N/m with the mesh and the thickness.", "The cut isn't flat, but goes round some atoms.", "The cut breaks 21.1 La–La (3.75 to 3.84 Å), 14.1 La–Mg (3.47 to 3.68 Å) and 4.2 La–Co (2.89 Å) bonds per nm², for the two new faces together.", "The slab is bare and stoichiometric. A learned potential (PET-OMat) chose its cut and starting positions, from which r²SCAN relaxed it, with its middle held. A reconstruction may have been missed, and no other thickness was tried.", "The remaining notes are on the crystal's structure and ground state.", "r²SCAN puts the magnetic metals Cr, Fe and Co too low in energy beside many of their compounds, so one that has been made can seem unstable, most of all where that element is among its competing phases."], "caution": "Some of these results are doubtful; see the notes after them.", "structure": {"cell": {"a": 14.185}, "sites": [["La", "16e", 0.0933, 0.0933, 0.0933], ["La", "24f", 0.3089, 0, 0], ["La", "24g", 0.5624, 0.25, 0.25], ["Mg", "16e", 0.3275, 0.3275, 0.3275], ["Co", "16e", 0.8898, 0.8898, 0.8898]], "relaxed_in": "r²SCAN", "starting_structure": "a calculated one from the Materials Project", "slab": {"atoms": 72, "thickness_A": 15.0, "surface_cell": {"a": 10.03, "b": 14.18, "gamma": 90.0}}}, "values": {"surface_energy_J_per_m2": 0.86, "work_function_eV": 2.53, "tensile_surface_stress_averaged_over_directions_N_per_m": 0.3, "outer_atoms_move_out_from_slab_middle_A": {"La": -0.04}}, "ground_state": {"method": "r²SCAN", "program": "dft", "energy_above_hull_meV_per_atom": 19, "magnetic_order": "none"}, "notes_on_the_results": {"notes": ["Relaxing forms new La–Co bonds of 2.45 Å in place of severed ones.", "It moves La atoms by up to 3.1 Å, so the values are of a face that has rearranged, and may no longer end as it was cut.", "Another cut of this face gives 0.78 J/m², as the mean of its two sides."]}, "run_times": {"this_property": ["The learned potential PET-OMat, first guess at the structure, which DFT may not use (24 atoms): 8 s on 4 vCPUs (AMD EPYC).", "The learned potential PET-OMat, screening and relaxations of candidate slabs, 3 runs (at most 112 atoms): from 53 s (1 face) to 3.9 min (8 faces) on 16 vCPUs, summing to 6.3 min.", "r²SCAN relaxation in a fixed cell, 6 runs (cell with vacuum): from 2.2 min (48 atoms, 16 k-points, 6 steps) to 15 min (96 atoms, 8 k-points, 9 steps) on 16 vCPUs (Intel Xeon), summing to 49 min.", "r²SCAN single point, 10 runs: from 2.4 min (48 atoms, 36 k-points, cell with vacuum) to 10 min (48 atoms, 180 k-points) on 16 vCPUs, summing to 57 min.", "Together these used 30 vCPU-hours.", "These runs were for 6 cuts of its faces together."]}}